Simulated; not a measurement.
{"formula": "BiNiSe", "space_group": "Pmn2_1", "property": "relaxed structure and formation energy", "method": {"name": "r²SCAN", "program": "dft", "known_error": "On magnetic metals in our tests, it missed measured formation enthalpies by 0.08 eV per atom and volumes by 2% on average. Its competing phases and elements may have used any of our builds. Put on one zero, their energies agreed within 0.13 meV per atom in nine of ten, but about one magnetic run in fifty ended in another state."}, "notes": ["A learned potential took the relaxation's first steps, and DFT finished it. No distortion of lower symmetry was looked for, except any that an order of spins or orbitals brings, so the crystal may be unstable against one.", "The values with spin–orbit coupling rest on a further run, with no atom moved and the spins started along c. All the others leave it out. In our tests on four compounds of Pb, formation energies lay 0.12 eV per atom below measured enthalpies on average without the coupling, and 0.03 below with it.", "The hull is built from a list of measured and predicted phases of these elements, in the same method. Most of those were relaxed by a learned potential and then loosely by DFT, which in a few left the potential's cell as it was.", "In our tests the cohesive energies of 22 transition metals missed by 0.4 eV per atom on average, and a compound carries its elements' errors in proportion.", "Without spin–orbit coupling, which lowers free atoms of Tl, Pb, Bi and Po, the cohesive energy is too high.", "The states at the Fermi level are averaged over about 0.1 eV."], "caution": "Some of these results are doubtful; see the notes after them.", "structure": {"cell": {"a": 3.873, "b": 5.162, "c": 6.243}, "sites": [["Bi", "2a", 0, 0.0262, 0], ["Ni", "2a", 0, 0.2863, 0.3665], ["Se", "2a", 0, 0.4644, 0.7282]], "relaxed_in": "r²SCAN", "before_relaxation": {"source": "a calculated one from the Alexandria database", "space_group": "Pmn2_1", "cell": {"a": 3.902, "b": 5.207, "c": 6.246}, "sites": [["Bi", "2a", 0, 0.0248, 0], ["Ni", "2a", 0, 0.2922, 0.3662], ["Se", "2a", 0, 0.4682, 0.726]]}}, "values": {"formation_energy_eV_per_atom": -0.25, "energy_above_hull_meV_per_atom": 12, "cohesive_energy_eV_per_atom": 3.4, "band_gap_eV": 0.0, "states_at_fermi_level_per_eV_per_atom": 0.48, "unenhanced_sommerfeld_coefficient_mJ_per_K2_per_mol_of_atoms": 1.13, "density_g_per_cm3": 9.22, "volume_Å3_per_atom": 20.8, "magnetic_order": "ferromagnetic", "kind_of_order_is_decided_in_this_method": true, "net_moment_μB_per_formula_unit": 0.39, "formation_energy_with_spin_orbit_eV_per_atom": -0.219, "band_gap_with_spin_orbit_eV": 0.0, "states_at_fermi_level_with_spin_orbit_per_eV_per_atom": 0.54, "dimensions_of_bonding": 3, "is_polar": true, "nearest_neighbours_Å": {"Ni–Se": 2.44, "Bi–Ni": 2.65}, "neighbours": {"Bi": "3 Ni at 2.65 Å and 1 Se at 2.83 Å [1 more Se at 3.36 Å]", "Ni": "3 Se (1 at 2.44 and 2 at 2.48 Å) and 3 Bi at 2.65 Å", "Se": "3 Ni (1 at 2.44 and 2 at 2.48 Å) and 1 Bi at 2.83 Å [SeNi₃Bi tetrahedron, angles 102 to 121°]"}, "shortest_distances_of_other_pairs_Å": {"Bi–Bi": 3.68, "Ni–Ni": 3.87}, "lowest_mixture_of_other_formulas": [{"formula": "Ni3Bi2Se2", "space_group": "C2/m", "share_of_atoms": 0.778, "formation_energy_eV_per_atom": -0.235, "structure_is_from": "the Materials Project"}, {"formula": "Bi2Se3", "space_group": "R-3m", "share_of_atoms": 0.185, "formation_energy_eV_per_atom": -0.431, "structure_is_from": "the Materials Project"}, {"formula": "Bi", "share_of_atoms": 0.037}], "energy_above_that_mixture_meV_per_atom": 12}, "notes_on_the_results": {"notes": ["Through its 3 Se, Ni shares corners with 6 Ni (Ni–Se–Ni 103 to 121°). That count leaves out Bi.", "The formation energy is relative to rhombohedral Bi, ferromagnetic fcc Ni and trigonal Se.", "Another structure of this formula, one from the Materials Project in space group P2_13, lies 2 meV per atom above the crystal, which counts as a tie, and its volume is about 3% smaller.", "DFT often gives a metal weak moments that the real one lacks, so this one's may not be real."]}, "run_times": {"relaxation_and_ground_state": ["The learned potential PET-OMat, first guess at the structure, which DFT may not use (6 atoms): 7 s on 4 vCPUs (AMD EPYC).", "r²SCAN single point, 10 runs: from 16 s (6 atoms, 240 k-points, light settings) to 79 s (6 atoms, 704 k-points, spin-polarised) on 4 vCPUs (Intel Xeon), summing to 6.7 min.", "r²SCAN single point, 6 runs (12 atoms, spin-polarised, light settings): from 10 s (144 k-points) to 28 s (120 k-points) on 16 vCPUs, summing to 2.0 min.", "r²SCAN relaxation, 3 runs (6 atoms): from 10 s (300 k-points, spin-polarised, 6 steps) to 20 s (704 k-points, spin-polarised, 4 steps) on 16 vCPUs (AMD EPYC), summing to 42 s.", "r²SCAN relaxation (6 atoms, 300 k-points, 5 steps): 65 s on 4 vCPUs (Intel Xeon).", "r²SCAN single point (6 atoms, 240 k-points, spin-polarised, light settings): 3.3 min on 4 vCPUs (Intel Xeon).", "r²SCAN single point with band energies (6 atoms, 704 k-points, bands at 307 k-points, spin-polarised): 24 s on 16 vCPUs (AMD EPYC).", "r²SCAN single point with density of states (6 atoms, 192 k-points, 1,536-point k-mesh for the density of states, spin-polarised): 13 s on 16 vCPUs (AMD EPYC).", "r²SCAN+SOC single point with density of states (6 atoms, 192 k-points, 1,536-point k-mesh for the density of states): 35 s on 16 vCPUs (AMD EPYC).", "Together these used 1.8 vCPU-hours."]}}